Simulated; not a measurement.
{"formula": "C10H18CoN2O8", "space_group": "P2_1/c", "property": "orbital make-up of the electronic states", "method": {"name": "r²SCAN+rVV10, with Löwdin's projections of the states", "program": "our DFT code", "known_error": "In our tests on 61 crystals, our DFT code and VASP agreed within 0.05 eV on a centre and 1 point on a share nine times in ten, but another choice of orbitals often changes a share by 10 to 60% of itself, and typically moves a centre by 0.1 eV, or by 0.3 for an early metal's d and 0.7 for a metal's p."}, "notes": ["Our DFT code projects the states on free atoms' orbitals, made orthogonal by Löwdin's method, and our own script averages over energy, so counts and shares are approximate.", "A shell's centre is the mean energy of the middle 80% of its filled states, over all its element's atoms, and its marks are the means around their 10% and 90% points. Its count includes its share of the bonds, so a formally empty shell has one too.", "Energies are from the valence-band top, and states are counted down to −12 eV. A shell may have gaps between its marks, so its centre is a mean and needn't be a level. Weight in a distant band can pull a mark far out, and the centre too.", "The shares of the highest filled and the lowest empty state are means over any states that are degenerate with them. Those within 0.3 eV can differ, since a flatter band nearby can outweigh that state.", "The rest of the states lies in shells that aren't named, such as most elements' outer s, or in no orbital, as between the atoms. Most metals' empty p shells aren't projected on, so their neighbours' counts and shares take in part of that weight.", "The remaining notes are on the crystal's structure and ground state.", "Without a U, the gap in r²SCAN+rVV10 of a compound with moments on an open d shell can be several times too narrow.", "r²SCAN+rVV10 can choose the wrong magnetic order, or give one to a crystal that really has none."], "caution": "Some of these results are doubtful; see the notes after them.", "structure": {"cell": {"a": 8.293, "b": 11.827, "c": 7.879, "beta": 115.02}, "sites": [["N", "4e", 0.4243, 0.2163, 0.0242], ["H", "4e", 0.1181, 0.707, 0.5518], ["H", "4e", 0.1244, 0.6602, 0.7438], ["H", "4e", 0.1573, 0.2407, -0.065], ["H", "4e", 0.3249, 0.1244, 0.4153], ["H", "4e", 0.3128, 0.6835, 0.29], ["H", "4e", 0.3751, 0.6272, 0.5168], ["H", "4e", 0.4547, 0.5627, 0.3634], ["H", "4e", 0.47, 0.6613, 0.0904], ["H", "4e", 0.5285, 0.123, 0.6256], ["Co", "2a", 0, 0, 0], ["C", "4e", 0.007, 0.0354, 0.3823], ["C", "4e", 0.0352, 0.578, 0.9662], ["C", "4e", 0.2632, 0.177, -0.0103], ["C", "4e", 0.4205, 0.6428, 0.4075], ["C", "4e", 0.4526, 0.1657, 0.4923], ["O", "4e", 0.0168, 0.0808, 0.2437], ["O", "4e", 0.079, 0.6722, 0.9261], ["O", "4e", 0.1468, 0.6396, 0.6335], ["O", "4e", 0.233, 0.0767, 0.0146]], "relaxed_in": "r²SCAN+rVV10", "starting_structure": "a measured one from the Crystallography Open Database"}, "values": {"filled_shells": {"N 2p": {"electrons_per_atom": 2.9, "centre_eV": -5.89, "lower_mark_eV": -9.1, "upper_mark_eV": -2.1}, "H 1s": {"electrons_per_atom": 0.6, "centre_eV": -6.99, "lower_mark_eV": -10.2, "upper_mark_eV": -3.9}, "Co 3d": {"electrons_per_atom": 7.2, "centre_eV": -1.81, "lower_mark_eV": -5.2, "upper_mark_eV": -0.1}, "C 2p": {"electrons_per_atom": 2.6, "centre_eV": -6.82, "lower_mark_eV": -9.9, "upper_mark_eV": -3.9}, "O 2p": {"electrons_per_atom": 4.8, "centre_eV": -5.29, "lower_mark_eV": -9.0, "upper_mark_eV": -1.9}}, "shares_within_0.3_eV_of_the_valence_band_top_percent": {"Co 3d": 88, "O 2p": 7, "C 2p": 2, "N 2p": 1, "the rest": 1}, "shares_within_0.3_eV_of_the_conduction_band_bottom_percent": {"Co 3d": 88, "C 2p": 6, "O 2p": 3, "N 2p": 1, "the rest": 1}, "shares_of_the_highest_filled_state_percent": {"Co 3d": 86, "O 2p": 9, "C 2p": 2, "N 2p": 1, "the rest": 1}, "shares_of_the_lowest_empty_state_percent": {"Co 3d": 84, "C 2p": 9, "O 2p": 3, "N 2p": 1, "H 1s": 1, "the rest": 2}, "other_spins_edge_below_the_valence_band_top_eV": 0.25, "other_spins_edge_above_the_conduction_band_bottom_eV": 1.02, "top_and_bottom_have_opposite_spins": false}, "ground_state": {"method": "r²SCAN+rVV10", "program": "our DFT code", "energy_above_hull_meV_per_atom": 185, "magnetic_order": "ferromagnetic", "kind_of_order_is_decided_in_this_method": false}, "notes_on_the_results": {"notes": ["What a shell has below the lowest energy that is counted, as in the 2s bands of N, O and F, is left out, so its count can be short. That limit may run through a band here, so the marks and centres of H 1s may depend on it.", "The remaining notes are on the crystal's structure and ground state.", "The crystal's relaxation moved far from the starting structure.", "Its volume ends 6% smaller than in the measured structure from which it began. The calculation leaves out thermal and zero-point expansion.", "The magnetic order is undecided, since the lowest states are too close to rank with confidence. The spins lie 7.1 Å or more apart and hardly couple, so they would be paramagnetic at all but the lowest temperatures."]}, "run_times": {"this_property": ["Our DFT code, r²SCAN+rVV10 single point with density of states, with its SCF unconverged (78 atoms, 48 k-points, 320-point k-mesh for the density of states, spin-polarised): 6.9 min on 16 vCPUs (AMD EPYC).", "Our DFT code, r²SCAN+rVV10 single point with density of states (78 atoms, 48 k-points, 320-point k-mesh for the density of states, spin-polarised): 6.5 min on 32 vCPUs (AMD EPYC).", "Together these used 5.3 vCPU-hours."]}}